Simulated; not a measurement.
{"formula": "CaY2S4", "space_group": "Cmcm", "property": "relaxed structure and formation energy", "method": {"name": "r²SCAN", "program": "dft", "known_error": "On compounds other than oxides and halides in our tests, it missed measured formation enthalpies by 0.06 eV per atom and volumes by 1.6% on average. Its competing phases and elements may have used any of our builds. Put on one zero, their energies agreed within 0.13 meV per atom in nine of ten, but about one magnetic run in fifty ended in another state."}, "notes": ["A learned potential took the relaxation's first steps, and DFT finished it. No distortion of lower symmetry was looked for, except any that an order of spins or orbitals brings, so the crystal may be unstable against one.", "The hull is built from a list of measured and predicted phases of these elements, in the same method. Most of those were relaxed by a learned potential and then loosely by DFT, which in a few left the potential's cell as it was.", "In our tests the cohesive energies of 22 transition metals missed by 0.4 eV per atom on average, and a compound carries its elements' errors in proportion.", "A label such as S1 counts that element's sites, in the structure's order.", "The formation energy is relative to fcc Ca, hcp Y (ferromagnetic in r²SCAN, unlike the real metal; the moments lower that metal by about 40 meV per Y atom) and orthorhombic S₈.", "The gap in r²SCAN is typically 20 to 30% too narrow, by our tests."], "values": {"formation_energy_eV_per_atom": -2.41, "energy_above_hull_meV_per_atom": 15, "cohesive_energy_eV_per_atom": 5.57, "band_gap_eV": 1.7, "gap_is_direct": false, "least_direct_gap_eV": 2.03, "density_g_per_cm3": 3.45, "volume_Å3_per_atom": 23.81, "magnetic_order": "none", "dimensions_of_bonding": 3, "is_polar": false, "nearest_neighbours_Å": {"Y–S": 2.67, "Ca–S": 2.77}, "neighbours": {"Ca": "8 S (2 at 2.77, 4 at 3.00 and 2 at 3.63 Å)", "Y": "6 S at 2.67 to 2.78 Å [YS₆ octahedron, angles 85 to 96°]", "S1": "4 Y at 2.77 Å and 2 Ca at 3.63 Å", "S2": "2 Y at 2.67 Å and 2 Ca at 2.77 Å", "S3": "3 Y (2 at 2.72 and 1 at 2.78 Å) and 2 Ca at 3.00 Å"}, "shortest_distances_of_other_pairs_Å": {"Ca–Ca": 3.9, "Y–Y": 3.9}, "lowest_mixture_of_other_formulas": [{"formula": "Y2S3", "space_group": "Ia-3", "share_of_atoms": 0.714, "formation_energy_eV_per_atom": -2.408, "structure_is_by_analogy": true}, {"formula": "CaS", "space_group": "Fm-3m", "share_of_atoms": 0.286, "formation_energy_eV_per_atom": -2.461, "structure_is_from": "the Materials Project"}], "energy_above_that_mixture_meV_per_atom": 14}, "measured": ["Measured on CaY2S4 (Yb3S4 type, Pnma): density 3.48 g/cm³ (low-temperature modification, X-ray)."], "structure": {"cell": {"a": 3.897, "b": 12.9, "c": 13.263}, "sites": [["Ca", "4c", 0, 0.1137, 0.25], ["Y", "8f", 0, 0.3662, 0.0715], ["S", "4a", 0, 0, 0], ["S", "4c", 0, 0.4611, 0.25], ["S", "8f", 0, 0.2727, 0.6177]], "relaxed_in": "r²SCAN", "before_relaxation": {"source": "a calculated one from the Alexandria database", "space_group": "Cmcm", "cell": {"a": 3.908, "b": 12.936, "c": 13.315}, "sites": [["Ca", "4c", 0, 0.1133, 0.25], ["Y", "8f", 0, 0.3661, 0.0714], ["S", "4a", 0, 0, 0], ["S", "4c", 0, 0.4613, 0.25], ["S", "8f", 0, 0.2726, 0.6178]]}}, "notes_on_the_results": {"notes": ["Through its 8 S, Ca shares faces with 2 Ca, edges with 10 Y, and corners with 2 Ca and 4 Y. Through its 6 S, Y shares edges with 5 Ca and 5 Y, and corners with 2 Ca and 3 Y (Y–S–Y 125 to 180°).", "The crystal lies 15 meV per atom above another structure of this formula, one from the Materials Project in space group Pnma. That structure has a formation energy of −2.424 eV per atom and 23.8 Å³ per atom, and is listed with 28 atoms in its primitive cell. On its own mesh of k-points, that structure's gap is 1.9 eV in r²SCAN. The Materials Project or the COD lists a sample in that space group.", "The Y₂S₃ in the mixture lies 9 meV per atom below a measured form, which is in space group P2_1/m (COD 4030479).", "No moments survive from a start with parallel spins.", "The band gap is indirect, from Γ to the zone-boundary point k = (0, 1, 0). The least direct gap lies at a point near k = (0, 0.78, 0). Here k is in the reciprocal axes of the conventional cell."]}, "run_times": {"relaxation_and_ground_state": ["The learned potential PET-MAD, first guess at the structure, which DFT may not use (14 atoms): 13 s on 4 vCPUs (AMD EPYC).", "r²SCAN single point, 2 runs (14 atoms): 14 s (40 k-points, spin-polarised) and 25 s (180 k-points) on 4 vCPUs (AMD EPYC).", "r²SCAN relaxation (14 atoms, 40 k-points, 5 steps): 15 s on 4 vCPUs (AMD EPYC).", "r²SCAN single point with band energies (14 atoms, 40 k-points, bands at 50 k-points): 8 s on 16 vCPUs (AMD EPYC).", "r²SCAN single point with band energies, 2 runs (14 atoms, 40 k-points): 10 s (bands at 17 k-points) and 12 s (bands at 14 k-points) on 4 vCPUs (AMD EPYC).", "Together these used 8.1 vCPU-minutes."]}}